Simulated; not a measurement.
{"material": "amorphous Si₀.₆Al₀.₄O₁.₈ on monolayer MoSe₂", "family": "amorphous insulators on monolayer channels", "design": {"channel": "MoSe2", "host": "Si", "guest": "Al", "share": 0.4, "nitrogen": 0}, "what": "one periodic stack of amorphous Si₀.₆Al₀.₄O₁.₈ and monolayer MoSe₂, with two interfaces", "formula": "Al20Mo12H8O94Se24Si30", "method": "A stack is periodic, with one perfect trigonal prismatic sheet of 12 formula units between the two faces of a film of the insulator. The film was melted and quenched alone by the learned potential PET-MAD, with every mass set to 25 u, and four hydrogens on each face, which extra anions balance (two H₂O in an oxide). Restraints kept it within 21 Å, the anions apart, and each hydrogen on an anion near its face. That potential, with D3's dispersion, laid the sheet on the film and set the stack's height. Then r²SCAN+rVV10 relaxed its atoms for up to about eight steps at Γ, and r²SCAN at one other k-point lined up the sheet and the film's middle by the potentials at their atoms. The insulator's edges are medians over 6 cells of the glass alone, which PET-MAD quenched and r²SCAN relaxed. They are from PBE0 with 1/ε∞ of exact exchange, in one snapshot of PET-MAD's zero-point and 300 K vibrations. The sheet is cut from the 2H crystal, as r²SCAN+rVV10 relaxes that. Its edges are the free sheet's in HSE06, each moved as spin–orbit coupling moves r²SCAN's. The code is our DFT code, but for the crystal, the spin–orbit shifts and the glass's ε∞, which are VASP's.", "check_against_measurements": {"summary": "This method failed its check, against 20 barriers for holes by photoemission on MoS₂ and WS₂ of one or more layers. A change of insulator was 1.31 eV off (root mean square), where 0.5 was allowed and predicting no change gives 1.28. The values were 1.0 eV off, and the worst, one each of TiO₂ and ZnO, 2.5 eV. Three changes of channel on silica were 0.95 eV off, against 0.57. Six conduction edges by internal photoemission were from 0.4 eV too low to 1.4 eV too high. These figures are from before hydrogen was tethered to the anions in the melt. The channel's gap, which the barrier for electrons subtracts, is unchecked, as are the density, the permittivity and the bonds.", "properties": {}}, "caveats": ["The barriers rest on the dipoles of the film's faces, which the potential and the assumed amount of hydrogen set, and the standard errors leave that out. The potential feels no long-range field, and nothing keeps a film unpolarised. So a stack's barriers are for the film's middle, between faces whose own can differ by 2 eV. An insulator that is grown on a sheet may meet it quite differently, and its screening of the sheet's gap isn't included.", "A stack has a gap if r²SCAN gives it over 0.3 eV at its one k-point. The others are averaged in, and the mean is unsound if they are the majority.", "By our own rule, a cell is partly crystallised if its cations' strongest Bragg peak is over half a perfect crystal's. Glassy ones have 0.15 to 0.4 of it, and some lie between.", "The hybrid's gaps of these glasses can miss those of real films by about 2 eV either way. Silica's is 9.9 eV against a measured 8.9 (Afanas'ev and Stesmans, 2000).", "The quick quench leaves defects in some films, such as molecules of water, or silicon with under four anions."], "this_stack": {"electron_barrier_ev": 1.582, "hole_barrier_ev": 5.325, "r2scan_gap_at_one_k_point_ev": 2.003}, "mean_of_all_stacks": {"electron_barrier_ev": 2.117, "hole_barrier_ev": 4.793, "percent_with_a_gap": 100.0}, "partly_crystallised": false, "strongest_bragg_peak_of_the_cations": 0.172, "closest_pair_across_without_hydrogen": {"atoms": "Se–O", "angstrom": 3.02}, "hydrogens_on_no_anion": 0, "oxygens_with_two_or_more_hydrogens": 2, "silicons_with_under_four_anions": 0, "quench_ps": 13.8, "structure_from_learned_potential": {"lattice_angstrom": [[11.46, 0.0, 0.0], [-5.73, 9.924, 0.0], [0.0, 0.0, 27.684]], "sites_fractional": [["Mo", 0.1737, 0.6824, 0.0563], ["Se", 0.8425, 0.3509, 0.9967], ["Se", 0.8399, 0.3477, 0.1161], ["Mo", 0.3402, 0.0157, 0.056], ["Se", 0.0063, 0.6811, 0.9967], ["Se", 0.0079, 0.6832, 0.1164], ["Mo", 0.1734, 0.1821, 0.0562], ["Se", 0.8397, 0.8468, 0.9964], ["Se", 0.8418, 0.8517, 0.1162], ["Mo", 0.3398, 0.5159, 0.0567], ["Se", 0.0086, 0.184, 0.9959], ["Se", 0.0064, 0.1816, 0.1156], ["Mo", 0.5064, 0.8493, 0.0557], ["Se", 0.1742, 0.5159, 0.9965], ["Se", 0.1733, 0.5161, 0.1162], ["Mo", 0.5057, 0.3482, 0.0573], ["Se", 0.173, 0.0152, 0.9965], ["Se", 0.1741, 0.0156, 0.1158], ["Mo", 0.6735, 0.6836, 0.0576], ["Se", 0.3406, 0.3495, 0.997], ["Se", 0.3387, 0.3484, 0.1167], ["Mo", 0.8418, 0.0163, 0.0551], ["Se", 0.5074, 0.6819, 0.997], ["Se", 0.5059, 0.6841, 0.1167], ["Mo", 0.674, 0.1835, 0.0553], ["Se", 0.3393, 0.8488, 0.9961], ["Se", 0.3411, 0.8501, 0.1158], ["Mo", 0.8411, 0.5158, 0.057], ["Se", 0.5064, 0.1841, 0.9962], ["Se", 0.5072, 0.1809, 0.1161], ["Mo", 0.0073, 0.8487, 0.0563], ["Se", 0.6725, 0.5167, 0.9993], ["Se", 0.6734, 0.5156, 0.1171], ["Mo", 0.0078, 0.3494, 0.0563], ["Se", 0.6736, 0.0162, 0.9954], ["Se", 0.6751, 0.0171, 0.1135], ["O", 0.6857, 0.2843, 0.3444], ["O", 0.7516, 0.422, 0.7334], ["O", 0.5977, 0.0092, 0.4093], ["Si", 0.7381, 0.451, 0.6757], ["O", 0.3905, 0.7989, 0.2644], ["O", 0.3487, 0.4026, 0.5673], ["O", 0.9738, 0.9083, 0.716], ["Al", 0.4054, 0.4002, 0.3746], ["O", 0.1652, 0.9948, 0.6387], ["O", 0.1032, 0.0349, 0.4638], ["Si", 0.1939, 0.3001, 0.5812], ["O", 0.1626, 0.9567, 0.5424], ["O", 0.8681, 0.8042, 0.4079], ["Al", 0.3737, 0.2846, 0.78], ["O", 0.1936, 0.8998, 0.7193], ["O", 0.5597, 0.4158, 0.356], ["Si", 0.5615, 0.9227, 0.6906], ["Al", 0.6169, 0.7585, 0.7697], ["Si", 0.2244, 0.2913, 0.6953], ["O", 0.4195, 0.0215, 0.8583], ["Al", 0.4895, 0.0711, 0.4399], ["O", 0.2361, 0.6832, 0.7274], ["O", 0.5355, 0.3869, 0.7995], ["O", 0.2391, 0.583, 0.3209], ["O", 0.1634, 0.8181, 0.8522], ["O", 0.4337, 0.8007, 0.3573], ["O", 0.4092, 0.6, 0.505], ["Si", 0.7652, 0.0921, 0.4294], ["O", 0.0538, 0.7594, 0.4295], ["O", 0.1851, 0.6152, 0.411], ["Si", 0.1943, 0.9177, 0.5946], ["O", 0.3526, 0.5382, 0.8933], ["O", 0.898, 0.2443, 0.2923], ["O", 0.6934, 0.8703, 0.3626], ["O", 0.5054, 0.6886, 0.8183], ["Si", 0.1279, 0.9847, 0.6961], ["Al", 0.1974, 0.7463, 0.4452], ["O", 0.893, 0.5785, 0.6708], ["O", 0.7019, 0.3146, 0.6465], ["Si", 0.8695, 0.529, 0.8711], ["O", 0.1475, 0.9746, 0.3681], ["O", 0.8358, 0.6464, 0.491], ["O", 0.8007, 0.9767, 0.4437], ["O", 0.0216, 0.5109, 0.6114], ["O", 0.3577, 0.9672, 0.589], ["Si", 0.7208, 0.1885, 0.6314], ["O", 0.1005, 0.3626, 0.5683], ["Al", 0.0738, 0.2072, 0.8128], ["Si", 0.2925, 0.8416, 0.7288], ["Si", 0.4491, 0.0763, 0.8018], ["O", 0.5485, 0.2451, 0.4258], ["O", 0.2769, 0.2374, 0.3667], ["O", 0.3863, 0.3596, 0.7157], ["O", 0.6405, 0.9831, 0.2152], ["O", 0.3548, 0.759, 0.8681], ["Al", 0.4618, 0.5747, 0.447], ["O", 0.6156, 0.4796, 0.6673], ["Si", 0.9292, 0.9327, 0.7706], ["O", 0.6313, 0.6003, 0.888], ["Si", 0.3917, 0.1339, 0.2829], ["Al", 0.3573, 0.7145, 0.5358], ["O", 0.4197, 0.5506, 0.6618], ["Si", 0.4865, 0.9988, 0.555], ["Al", 0.9876, 0.2288, 0.3397], ["O", 0.5691, 0.4965, 0.521], ["O", 0.0281, 0.9201, 0.8119], ["O", 0.8347, 0.1619, 0.3783], ["Si", 0.9615, 0.6113, 0.6153], ["Si", 0.1936, 0.0918, 0.5122], ["Al", 0.7142, 0.2403, 0.5201], ["O", 0.557, 0.6555, 0.5852], ["O", 0.6042, 0.1747, 0.7911], ["O", 0.8777, 0.2422, 0.6212], ["O", 0.1805, 0.1399, 0.7135], ["O", 0.4559, 0.4197, 0.4392], ["O", 0.6671, 0.0725, 0.6707], ["O", 0.1029, 0.3662, 0.372], ["O", 0.8274, 0.5669, 0.5846], ["O", 0.5807, 0.6187, 0.7355], ["O", 0.502, 0.8713, 0.5456], ["Al", 0.6549, 0.3458, 0.7887], ["O", 0.7819, 0.8209, 0.7855], ["Si", 0.2118, 0.5202, 0.3768], ["O", 0.6166, 0.7121, 0.4375], ["O", 0.3547, 0.1234, 0.7783], ["Si", 0.5095, 0.5105, 0.6958], ["O", 0.9078, 0.6869, 0.8655], ["Al", 0.1791, 0.5212, 0.7491], ["O", 0.4806, 0.2947, 0.2755], ["O", 0.7489, 0.4508, 0.9093], ["O", 0.5093, 0.0748, 0.5024], ["O", 0.0278, 0.1024, 0.3325], ["O", 0.3621, 0.9005, 0.7855], ["Al", 0.0443, 0.9095, 0.4231], ["Al", 0.5155, 0.9646, 0.2529], ["O", 0.2237, 0.8088, 0.3317], ["O", 0.0026, 0.5187, 0.8777], ["O", 0.4202, 0.9242, 0.6943], ["O", 0.4011, 0.0745, 0.3381], ["O", 0.0135, 0.4577, 0.7722], ["O", 0.1961, 0.276, 0.6384], ["O", 0.1729, 0.3837, 0.7202], ["Al", 0.5015, 0.3288, 0.481], ["O", 0.4347, 0.0571, 0.2456], ["O", 0.7804, 0.4903, 0.406], ["O", 0.808, 0.4557, 0.8183], ["O", 0.6534, 0.3504, 0.5106], ["O", 0.7629, 0.182, 0.4705], ["Si", 0.2761, 0.9449, 0.3625], ["Si", 0.7428, 0.8351, 0.4139], ["Si", 0.9696, 0.369, 0.5845], ["Al", 0.7405, 0.524, 0.5308], ["O", 0.872, 0.3549, 0.5415], ["O", 0.2417, 0.283, 0.8074], ["Si", 0.3174, 0.8636, 0.8462], ["O", 0.091, 0.7599, 0.6068], ["O", 0.9594, 0.084, 0.7763], ["Al", 0.0562, 0.4427, 0.8359], ["Si", 0.1713, 0.1156, 0.3354], ["O", 0.6335, 0.1304, 0.5782], ["Si", 0.3695, 0.6322, 0.8473], ["Al", 0.8709, 0.6449, 0.4329], ["O", 0.2519, 0.7436, 0.5012], ["O", 0.3273, 0.6467, 0.594], ["Si", 0.3175, 0.7445, 0.3146], ["Al", 0.7548, 0.1944, 0.3243], ["O", 0.0164, 0.2844, 0.8496], ["O", 0.3502, 0.1897, 0.4991], ["Si", 0.4711, 0.5383, 0.5471], ["O", 0.3553, 0.529, 0.3944], ["Al", 0.9106, 0.5274, 0.7637], ["Si", 0.4581, 0.6738, 0.6241], ["O", 0.3954, 0.462, 0.3083], ["O", 0.2325, 0.546, 0.8134], ["Si", 0.0223, 0.7816, 0.8256], ["O", 0.324, 0.9326, 0.4181], ["O", 0.9999, 0.6944, 0.7776], ["O", 0.5459, 0.818, 0.6487], ["O", 0.2318, 0.0946, 0.2846], ["O", 0.6165, 0.0223, 0.3124], ["Si", 0.649, 0.3633, 0.3833], ["O", 0.1415, 0.168, 0.5482], ["Si", 0.585, 0.9199, 0.358], ["O", 0.5978, 0.8825, 0.7405], ["H", 0.335, 0.494, 0.2984], ["H", 0.7322, 0.0521, 0.2209], ["H", 0.4075, 0.4089, 0.2832], ["H", 0.5312, 0.3481, 0.3045], ["H", 0.4295, 0.5282, 0.9007], ["H", 0.7215, 0.677, 0.8893], ["H", 0.6805, 0.4771, 0.9039], ["H", 0.6028, 0.6033, 0.8552]]}, "structure_after_r2scan": {"lattice_angstrom": [[11.46, 0.0, 0.0], [-5.73, 9.924, 0.0], [0.0, 0.0, 27.684]], "sites_fractional": [["Mo", 0.2389, 0.7561, 0.0601], ["Se", 0.9075, 0.4237, 0.0002], ["Se", 0.9056, 0.4226, 0.1201], ["Mo", 0.4055, 0.0892, 0.0603], ["Se", 0.0723, 0.7559, 0.9999], ["Se", 0.0725, 0.7563, 0.1202], ["Mo", 0.239, 0.256, 0.0601], ["Se", 0.9056, 0.9223, 0.9998], ["Se", 0.906, 0.9243, 0.12], ["Mo", 0.4057, 0.5897, 0.0599], ["Se", 0.0737, 0.2573, 0.9995], ["Se", 0.0723, 0.2558, 0.12], ["Mo", 0.5723, 0.9228, 0.0597], ["Se", 0.2388, 0.5897, 1.0], ["Se", 0.2393, 0.5896, 0.1201], ["Mo", 0.5721, 0.4227, 0.0605], ["Se", 0.2389, 0.0891, 0.0001], ["Se", 0.2388, 0.0892, 0.1202], ["Mo", 0.7385, 0.7574, 0.0605], ["Se", 0.4061, 0.4225, 0.0002], ["Se", 0.4053, 0.423, 0.1202], ["Mo", 0.9071, 0.0905, 0.0593], ["Se", 0.5723, 0.756, 0.9997], ["Se", 0.5713, 0.7566, 0.1201], ["Mo", 0.7393, 0.2575, 0.0594], ["Se", 0.4051, 0.9227, 0.9999], ["Se", 0.4063, 0.9224, 0.1201], ["Mo", 0.9061, 0.5898, 0.0603], ["Se", 0.5708, 0.2557, 0.0002], ["Se", 0.5728, 0.2559, 0.1202], ["Mo", 0.0721, 0.9225, 0.0601], ["Se", 0.7389, 0.5917, 0.0013], ["Se", 0.7391, 0.5901, 0.1204], ["Mo", 0.0728, 0.4228, 0.0602], ["Se", 0.7393, 0.0902, 0.9994], ["Se", 0.7408, 0.0915, 0.1183], ["O", 0.6695, 0.2636, 0.3434], ["O", 0.7358, 0.4081, 0.7341], ["O", 0.5816, 0.9912, 0.4078], ["Si", 0.7227, 0.4335, 0.6761], ["O", 0.3735, 0.7789, 0.2635], ["O", 0.3345, 0.3866, 0.5667], ["O", 0.961, 0.8946, 0.7157], ["Al", 0.3898, 0.3813, 0.3732], ["O", 0.1509, 0.978, 0.6381], ["O", 0.0868, 0.017, 0.4634], ["Si", 0.1796, 0.2849, 0.5807], ["O", 0.1474, 0.9398, 0.5418], ["O", 0.8533, 0.7875, 0.4067], ["Al", 0.3584, 0.2725, 0.7805], ["O", 0.1823, 0.8878, 0.7191], ["O", 0.5443, 0.3973, 0.3551], ["Si", 0.548, 0.9065, 0.6894], ["Al", 0.605, 0.7415, 0.7688], ["Si", 0.2097, 0.2786, 0.6952], ["O", 0.4004, 0.008, 0.8585], ["Al", 0.4743, 0.0532, 0.4387], ["O", 0.2233, 0.6706, 0.7279], ["O", 0.5202, 0.3749, 0.8005], ["O", 0.2238, 0.5647, 0.3205], ["O", 0.1477, 0.7993, 0.85], ["O", 0.4189, 0.7824, 0.3563], ["O", 0.3949, 0.5833, 0.5039], ["Si", 0.7487, 0.0734, 0.4281], ["O", 0.0383, 0.7413, 0.4289], ["O", 0.1712, 0.5975, 0.4107], ["Si", 0.1789, 0.9005, 0.5941], ["O", 0.3443, 0.5271, 0.8922], ["O", 0.8856, 0.2296, 0.292], ["O", 0.6784, 0.8531, 0.3613], ["O", 0.4857, 0.6717, 0.8142], ["Si", 0.1147, 0.9707, 0.6958], ["Al", 0.1818, 0.7281, 0.4444], ["O", 0.8754, 0.562, 0.6689], ["O", 0.6901, 0.2982, 0.6466], ["Si", 0.8564, 0.5173, 0.873], ["O", 0.1326, 0.9558, 0.3678], ["O", 0.817, 0.6281, 0.4885], ["O", 0.783, 0.9574, 0.443], ["O", 0.0043, 0.4932, 0.61], ["O", 0.3424, 0.9497, 0.5882], ["Si", 0.7071, 0.1718, 0.6305], ["O", 0.0864, 0.3473, 0.5668], ["Al", 0.0565, 0.1924, 0.8126], ["Si", 0.2807, 0.8292, 0.729], ["Si", 0.4328, 0.0633, 0.8024], ["O", 0.5337, 0.2268, 0.4247], ["O", 0.2621, 0.2175, 0.367], ["O", 0.3716, 0.3476, 0.7163], ["O", 0.62, 0.9515, 0.213], ["O", 0.3443, 0.7473, 0.8668], ["Al", 0.4464, 0.5556, 0.446], ["O", 0.597, 0.4564, 0.666], ["Si", 0.9165, 0.9188, 0.7704], ["O", 0.589, 0.5419, 0.8837], ["Si", 0.3759, 0.1141, 0.282], ["Al", 0.3423, 0.6974, 0.5349], ["O", 0.4092, 0.5387, 0.6619], ["Si", 0.4713, 0.9819, 0.5541], ["Al", 0.9727, 0.2114, 0.3392], ["O", 0.5536, 0.4796, 0.5197], ["O", 0.0161, 0.9075, 0.8116], ["O", 0.8185, 0.1428, 0.3773], ["Si", 0.9445, 0.5941, 0.6139], ["Si", 0.1782, 0.0748, 0.5117], ["Al", 0.6979, 0.2222, 0.5188], ["O", 0.5429, 0.6389, 0.5842], ["O", 0.5882, 0.1612, 0.7918], ["O", 0.8633, 0.2242, 0.6192], ["O", 0.168, 0.1267, 0.712], ["O", 0.4409, 0.4011, 0.4381], ["O", 0.6545, 0.0563, 0.6698], ["O", 0.0867, 0.3481, 0.3721], ["O", 0.8128, 0.5511, 0.5821], ["O", 0.5779, 0.6043, 0.7341], ["O", 0.4871, 0.8545, 0.5444], ["Al", 0.6393, 0.3321, 0.79], ["O", 0.7695, 0.8071, 0.7857], ["Si", 0.1967, 0.5019, 0.3761], ["O", 0.601, 0.6926, 0.4356], ["O", 0.3406, 0.1124, 0.7781], ["Si", 0.4975, 0.4953, 0.6954], ["O", 0.8916, 0.6735, 0.8654], ["Al", 0.1638, 0.508, 0.7498], ["O", 0.465, 0.2749, 0.2746], ["O", 0.7439, 0.438, 0.9134], ["O", 0.4947, 0.0578, 0.5014], ["O", 0.0129, 0.0847, 0.3331], ["O", 0.3501, 0.8895, 0.7851], ["Al", 0.0291, 0.8916, 0.4225], ["Al", 0.4977, 0.9423, 0.2491], ["O", 0.2082, 0.7902, 0.3312], ["O", 0.9913, 0.5094, 0.8766], ["O", 0.4081, 0.9101, 0.694], ["O", 0.3859, 0.056, 0.3376], ["O", 0.9979, 0.4441, 0.7724], ["O", 0.1823, 0.2638, 0.638], ["O", 0.1583, 0.372, 0.7193], ["Al", 0.4856, 0.3104, 0.4797], ["O", 0.4195, 0.0377, 0.245], ["O", 0.7656, 0.4716, 0.4043], ["O", 0.7907, 0.4414, 0.8201], ["O", 0.6374, 0.3327, 0.5094], ["O", 0.7461, 0.1629, 0.4694], ["Si", 0.2611, 0.9264, 0.3618], ["Si", 0.7271, 0.817, 0.4125], ["Si", 0.9543, 0.3519, 0.5828], ["Al", 0.7241, 0.5069, 0.5288], ["O", 0.8567, 0.3368, 0.5397], ["O", 0.224, 0.2691, 0.806], ["Si", 0.3027, 0.8495, 0.8463], ["O", 0.0752, 0.7425, 0.6058], ["O", 0.9456, 0.07, 0.7752], ["Al", 0.0414, 0.4287, 0.8366], ["Si", 0.1561, 0.0969, 0.3351], ["O", 0.6183, 0.1142, 0.5774], ["Si", 0.3559, 0.6182, 0.8464], ["Al", 0.8551, 0.6271, 0.4307], ["O", 0.2364, 0.7261, 0.5005], ["O", 0.3134, 0.6293, 0.593], ["Si", 0.302, 0.726, 0.3136], ["Al", 0.7393, 0.1753, 0.3219], ["O", 0.9979, 0.2687, 0.8488], ["O", 0.3346, 0.1716, 0.4983], ["Si", 0.4567, 0.5219, 0.5461], ["O", 0.3399, 0.5096, 0.3935], ["Al", 0.8932, 0.5117, 0.766], ["Si", 0.4448, 0.6583, 0.6231], ["O", 0.3749, 0.4376, 0.3071], ["O", 0.2161, 0.5309, 0.8136], ["Si", 0.0054, 0.7663, 0.8253], ["O", 0.3091, 0.914, 0.4175], ["O", 0.9792, 0.6798, 0.7767], ["O", 0.5304, 0.8046, 0.6461], ["O", 0.2163, 0.0757, 0.2845], ["O", 0.6011, 0.0037, 0.3106], ["Si", 0.6336, 0.3441, 0.3818], ["O", 0.1275, 0.1522, 0.5479], ["Si", 0.5698, 0.9025, 0.3561], ["O", 0.5864, 0.8641, 0.7382], ["H", 0.3215, 0.4767, 0.2961], ["H", 0.71, 0.0255, 0.21], ["H", 0.3921, 0.3895, 0.2814], ["H", 0.5172, 0.3294, 0.303], ["H", 0.4236, 0.5181, 0.8975], ["H", 0.6541, 0.6371, 0.8825], ["H", 0.6715, 0.4599, 0.9113], ["H", 0.5707, 0.5131, 0.8499]]}, "definitions": "The barrier for holes is the channel's valence edge less the insulator's, and that for electrons is the insulator's conduction edge less the channel's. By our own rule, the glass's valence edge passes over one filled level for every 20 anions, which in oxides usually puts it 0.2 to 0.7 eV under the highest, and with nitrogen can put it further. Its conduction edge passes over up to as many empty levels that are spread over fewer than ten atoms.", "run_times": ["r²SCAN and HSE06 on the channel in our DFT code, 2 runs (3 to 12 atoms): 10 to 58 s each on 16 vCPUs (AMD EPYC).", "melt, quench and vibrations of the glass with PET-MAD, 6 runs (112 atoms): 2,626 to 3,510 s each on 4 vCPUs (AMD EPYC).", "r²SCAN relaxation of the glass in our DFT code, 6 runs (112 atoms): 91 to 248 s each on 16 vCPUs (AMD EPYC, Intel Xeon).", "levels of the glass in our DFT code, once with HSE06 and twice with dielectric-dependent PBE0, 6 runs (112 atoms): 170 to 353 s each on 16 vCPUs (AMD EPYC, Intel Xeon).", "melt and quench of the film with PET-MAD, 16 runs (152 atoms): 1,633 to 2,027 s each on 4 vCPUs (AMD EPYC).", "relaxation of the sheet on the film with PET-MAD and D3, 16 runs (188 atoms): 135 to 854 s each on 4 vCPUs (AMD EPYC, Intel Xeon).", "r²SCAN+rVV10 relaxation of the stack in our DFT code, 16 runs (188 atoms): 65 to 359 s each on 16 vCPUs (AMD EPYC, Intel Xeon)."]}